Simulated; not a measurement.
{"formula": "BaNiIrSi2", "space_group": "I-4m2", "property": "relaxed structure and formation energy", "method": {"name": "r²SCAN", "program": "dft", "known_error": "On alloys and other crystals with few anions or none in our tests, it missed measured formation enthalpies by 0.05 eV per atom and volumes by 1.5% on average. Its competing phases and elements may have used any of our builds. Put on one zero, their energies agreed within 0.13 meV per atom in nine of ten, but about one magnetic run in fifty ended in another state."}, "notes": ["A learned potential took the relaxation's first steps, and DFT finished it. No distortion of lower symmetry was looked for, except any that an order of spins or orbitals brings, so the crystal may be unstable against one.", "The values with spin–orbit coupling rest on a further run, with no atom moved. All the others leave it out.", "The hull is built from a list of measured and predicted phases of these elements, in the same method. Most of those were relaxed by a learned potential and then loosely by DFT, which in a few left the potential's cell as it was.", "In our tests the cohesive energies of 22 transition metals missed by 0.4 eV per atom on average, and a compound carries its elements' errors in proportion.", "The states at the Fermi level are averaged over about 0.1 eV.", "The formation energy is relative to bcc Ba, ferromagnetic fcc Ni, fcc Ir and diamond Si.", "Our list of phases has no other structure of this formula, so none was compared."], "structure": {"cell": {"a": 3.966, "c": 12.82}, "sites": [["Ba", "2a", 0, 0, 0], ["Ni", "2c", 0, 0.5, 0.25], ["Ir", "2d", 0, 0.5, 0.75], ["Si", "4e", 0, 0, 0.3449]], "relaxed_in": "r²SCAN", "before_relaxation": {"source": "a calculated one from the Alexandria database", "space_group": "I-4m2", "cell": {"a": 4.023, "c": 12.618}, "sites": [["Ba", "2a", 0, 0, 0], ["Ni", "2c", 0, 0.5, 0.25], ["Ir", "2d", 0, 0.5, 0.75], ["Si", "4e", 0, 0, 0.3463]]}}, "values": {"formation_energy_eV_per_atom": -0.687, "energy_above_hull_meV_per_atom": 89, "cohesive_energy_eV_per_atom": 5.32, "band_gap_eV": 0.0, "states_at_fermi_level_per_eV_per_atom": 0.48, "unenhanced_sommerfeld_coefficient_mJ_per_K2_per_mol_of_atoms": 1.14, "density_g_per_cm3": 7.32, "volume_Å3_per_atom": 20.17, "magnetic_order": "none", "formation_energy_with_spin_orbit_eV_per_atom": -0.679, "band_gap_with_spin_orbit_eV": 0.0, "states_at_fermi_level_with_spin_orbit_per_eV_per_atom": 0.49, "dimensions_of_bonding": 3, "is_polar": false, "nearest_neighbours_Å": {"Ir–Si": 2.33, "Ni–Si": 2.33, "Ba–Si": 3.44}, "neighbours": {"Ba": "8 Si at 3.44 Å, 4 Ni at 3.77 Å, 4 Ir at 3.77 Å and 4 Ba at 3.97 Å", "Ni": "4 Si at 2.33 Å, 4 Ir at 2.80 Å and 4 Ba at 3.77 Å", "Ir": "4 Si at 2.33 Å, 4 Ni at 2.80 Å and 4 Ba at 3.77 Å", "Si": "2 Ni at 2.33 Å, 2 Ir at 2.33 Å and 4 Ba at 3.44 Å"}, "shortest_distances_of_other_pairs_Å": {"Si–Si": 3.71, "Ni–Ni": 3.97, "Ir–Ir": 3.97}, "lowest_mixture_of_other_formulas": [{"formula": "BaIr2Si2", "space_group": "P2_1/c", "share_of_atoms": 0.5, "formation_energy_eV_per_atom": -0.958, "structure_is_from": "the Materials Project"}, {"formula": "BaNi2Si2", "space_group": "Cmcm", "share_of_atoms": 0.5, "formation_energy_eV_per_atom": -0.594, "structure_is_from": "the Materials Project"}], "energy_above_that_mixture_meV_per_atom": 89}, "notes_on_the_results": {"notes": ["Weak moments appear on a coarse mesh of k-points, but not on the finest."]}, "run_times": {"relaxation_and_ground_state": ["The learned potential PET-OMat, first guess at the structure, which DFT may not use (5 atoms): 16 s on 4 vCPUs (AMD EPYC).", "r²SCAN single point, 13 runs: from 12 s (5 atoms, 400 k-points, light settings) to 77 s (5 atoms, 972 k-points, spin-polarised) on 4 vCPUs (Intel Xeon), summing to 6.9 min.", "r²SCAN single point (10 atoms, 288 k-points, spin-polarised, light settings): 41 s on 16 vCPUs (Intel Xeon).", "r²SCAN relaxation (5 atoms, 400 k-points, spin-polarised, 6 steps): 79 s on 4 vCPUs (Intel Xeon).", "r²SCAN relaxation (5 atoms, 972 k-points, 6 steps): 7 s on 16 vCPUs (AMD EPYC).", "r²SCAN single point with band energies (5 atoms, 512 k-points, bands at 210 k-points): 44 s on 4 vCPUs (Intel Xeon).", "r²SCAN single point with density of states (5 atoms, 243 k-points, 1,944-point k-mesh for the density of states): 26 s on 4 vCPUs (Intel Xeon).", "r²SCAN+SOC single point with density of states (5 atoms, 243 k-points, 1,944-point k-mesh for the density of states): 13 s on 16 vCPUs (AMD EPYC).", "Together these used 55 vCPU-minutes."]}}